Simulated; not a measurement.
{"material": "amorphous SiO₂/largely crystalline HfO₂ with an oxide layer of 75% Tb and 25% Ca", "family": "dipole layers between amorphous silica and largely crystalline hafnia", "design": {"dopant": "Tb", "codopant": "Ca", "share": 25}, "added_cations_1e14_per_cm2": {"Ca": 1.81, "Tb": 5.44}, "method": "Learned potentials made this structure. NEP89 quenched the two films, and PET-MAD relaxed them, and then, with every mass set to 25 u, melted the middle of the stack at 5000 K, held it at 3200 K for 4.5 ps, cooled it to 1400 K in 9 ps and then to 100 K, and relaxed it. r²SCAN in our DFT code at 500 eV (PAW, Γ point, dipole correction) then relaxed it for up to 12 steps, towards 0.12 eV/Å. Atoms tagged 0 stayed where the potentials put them, and those tagged 2 moved as one body. The undoped stacks' and crystalline oxides' values were calculated beforehand in our DFT code, with the same PAW files. A threshold shift is the vacuum step of a blank, which is the same stack with a layer of HfO₂, less this stack's. The learned potential is poor for open 4f shells, so it melted Y in place of Tb, and only the DFT relaxation tells the two apart. There Tb is trivalent, with its 4f electrons held in the core, so their levels are left out of the gap.", "check_against_measurements": "This method missed its check: for six elements, differences between mean shifts were 0.32 V off, where 0.25 was allowed and predicting no change gives 0.44. That supports a large change's direction, and not its size. The other quantities are unchecked. No measured shift was compared for Ca. No measured shift was compared for Tb.", "limits": "There is no silicon channel, gate metal or fixed charge, and the layer was put at the interface by hand. The potentials have no explicit long-range electrostatics. PET-MAD's energies favour large dipoles more than r²SCAN's do, so it probably exaggerates differences between layers. The slab's free faces can set its gap. The melt's height is fixed by an assumed volume for each oxide, which the added thickness mostly repeats.", "note": "This is one small glass. Its step scatters from glass to glass by 0.6 to 1.2 V, depending on the layer, so only the mean of many is a prediction. A state's shares are as our DFT code divides it among the atoms, and another division would give other shares.", "caution": "Some of these results are doubtful; see the notes after them.", "zero_of_the_shifts": "The blank only adds HfO₂ to HfO₂, which should shift nothing, yet its vacuum step lies 0.26 ± 0.05 V from that of the stack with no layer, for an unknown cause. So the zero of these shifts is unsure by about that much, and those from the blank were mostly more negative than the measured ones.", "threshold_shift_of_all_cells_V": {"mean": -0.544, "standard_error": 0.074, "cells": 127, "mean_from_the_stack_with_no_layer": -0.282}, "r2SCAN": {"vacuum_step_hafnia_less_silica_eV": -0.928, "slab_gap_eV": 3.947, "highest_filled_state_shares": {"O": 0.94, "Si": 0.0, "Hf": 0.05, "Tb": 0.0, "Ca": 0.0}, "lowest_empty_state_shares": {"O": 0.43, "Si": 0.0, "Hf": 0.55, "Tb": 0.02, "Ca": 0.0}, "threshold_shift_V": -0.698, "largest_force_left_eV_per_angstrom": 0.048, "dopants": {"Ca": {"effective_coordination_number": 5.77, "oxygen_bond_angstrom": 2.378, "share_of_its_oxygens_on_Si": 0.46, "share_of_its_oxygens_on_Hf": 0.62}, "Tb": {"effective_coordination_number": 5.04, "oxygen_bond_angstrom": 2.267, "share_of_its_oxygens_on_Si": 0.52, "share_of_its_oxygens_on_Hf": 0.52}}, "Si_O_Si_bridges": 42, "oxygens_on_one_Si": 12, "O_O_bonds": 0}, "structure_from_the_learned_potentials": {"cell_angstrom": [10.5, 10.5, 29.0], "elements": "O Si O O O O O O O O O O O Si Si Si O O Si Si O O O O Si Si O Si Si O Si O Si O O O O Si O Si Si O O O Si O O O O O Si O O O O O O O Si O Si O Si O O Si Si Si Si O O O O Hf O O O Hf O O O Hf O O Hf O O Hf Hf O O Hf O O O O Hf O O O O Hf Hf O Hf O Hf Hf O Hf O O O Hf O O Hf O O Hf O O O Hf Hf O Hf O O O O Hf Hf O O Hf O O O O O Hf O O Tb Ca Ca O O Tb O Tb O Tb O O O Tb O O O O Tb", "tags": "1001100011101111001100100000111001101100011111010110100111100001110011001211212221112211222111111221212222212112122211212211211122122112211122211111111111111111111", "positions_angstrom": [[7.643, 9.015, 13.06], [8.002, 7.991, 5.96], [7.133, 3.147, 7.331], [7.975, 6.575, 9.412], [3.04, 7.867, 9.693], [8.863, 3.274, 5.423], [6.727, 7.056, 5.573], [1.797, 2.548, 8.41], [1.247, 6.192, 10.512], [5.366, 3.299, 11.643], [3.639, 5.325, 10.747], [3.029, 1.208, 6.496], [8.784, 0.332, 11.347], [7.863, 0.066, 12.69], [9.646, 3.522, 11.621], [5.923, 3.576, 15.963], [7.755, 9.486, 5.298], [6.931, 1.698, 5.074], [5.07, 4.92, 11.398], [3.728, 9.718, 12.251], [6.109, 5.636, 7.706], [7.339, 0.576, 7.435], [10.386, 2.985, 10.302], [2.779, 5.827, 8.312], [5.842, 5.8, 6.119], [6.678, 1.872, 8.202], [9.803, 2.257, 7.879], [6.895, 0.259, 5.876], [4.318, 8.797, 9.392], [4.841, 9.424, 13.393], [0.643, 5.892, 11.988], [10.271, 7.116, 8.091], [10.006, 3.238, 6.56], [0.187, 7.32, 12.649], [3.116, 0.63, 12.721], [5.298, 10.439, 5.878], [6.116, 5.219, 10.211], [6.678, 2.388, 11.344], [10.113, 4.796, 7.006], [2.876, 5.554, 6.712], [8.895, 7.682, 8.75], [6.943, 2.034, 9.783], [8.041, 3.166, 11.887], [6.575, 1.062, 12.316], [9.967, 10.073, 10.542], [10.319, 2.887, 12.935], [8.03, 8.326, 7.545], [4.422, 4.086, 15.819], [1.516, 6.285, 6.127], [0.645, 9.338, 14.204], [1.05, 8.664, 12.796], [4.183, 9.732, 8.044], [8.634, 0.625, 14.026], [0.881, 2.665, 5.911], [4.234, 6.1, 5.988], [9.351, 8.785, 9.83], [5.375, 5.794, 12.683], [4.413, 9.694, 10.754], [2.699, 6.286, 9.84], [3.01, 3.944, 6.519], [10.464, 6.344, 6.667], [6.355, 4.455, 5.304], [4.367, 0.51, 7.082], [1.604, 5.129, 12.997], [0.269, 0.53, 9.513], [6.399, 6.346, 9.123], [2.219, 2.569, 6.83], [7.271, 3.165, 5.718], [0.367, 2.076, 9.063], [5.587, 7.76, 9.27], [9.401, 7.14, 5.661], [5.075, 1.674, 7.984], [7.258, 6.874, 17.855], [9.198, 10.122, 23.498], [5.574, 8.591, 18.624], [2.392, 1.63, 15.279], [5.697, 8.658, 22.104], [9.118, 5.158, 19.956], [2.198, 0.881, 21.918], [2.198, 3.407, 22.106], [7.448, 0.916, 23.874], [8.394, 5.853, 16.316], [6.265, 2.204, 15.126], [4.804, 5.083, 18.727], [7.447, 7.54, 22.394], [3.946, 6.166, 23.866], [0.803, 4.854, 19.596], [5.391, 10.134, 19.958], [2.198, 10.124, 23.499], [3.949, 8.974, 23.925], [9.196, 0.876, 21.915], [5.768, 6.599, 19.699], [7.487, 7.551, 20.339], [0.438, 2.161, 20.302], [9.914, 6.982, 19.522], [9.861, 7.345, 16.751], [9.24, 0.965, 19.753], [3.948, 0.916, 23.869], [2.198, 8.657, 22.107], [4.887, 7.268, 15.741], [5.698, 6.133, 21.913], [2.005, 3.283, 19.777], [3.947, 2.291, 22.399], [9.197, 3.402, 22.11], [5.698, 4.875, 23.495], [7.444, 3.726, 23.924], [3.946, 7.542, 22.396], [1.022, 1.473, 16.879], [7.446, 8.974, 23.921], [6.186, 8.425, 16.731], [9.623, 4.872, 15.038], [0.449, 3.723, 23.924], [7.143, 4.861, 19.959], [5.698, 10.125, 23.498], [9.199, 8.653, 22.106], [0.445, 6.164, 23.874], [8.607, 8.437, 18.843], [4.15, 7.445, 20.385], [9.201, 6.126, 21.913], [1.872, 9.244, 19.063], [2.192, 6.13, 21.915], [3.948, 3.725, 23.924], [1.997, 2.792, 17.922], [0.612, 6.195, 17.892], [0.447, 7.536, 22.4], [9.288, 4.951, 17.942], [5.851, 3.248, 19.433], [1.725, 5.334, 16.481], [0.448, 8.973, 23.926], [7.447, 6.167, 23.866], [8.085, 9.391, 17.002], [2.197, 4.874, 23.497], [7.446, 2.289, 22.4], [7.66, 2.312, 20.227], [3.958, 2.89, 20.275], [0.448, 2.288, 22.398], [5.697, 3.408, 22.104], [10.377, 2.269, 15.426], [6.414, 3.238, 17.49], [9.612, 1.361, 17.866], [5.7, 0.882, 21.917], [9.198, 4.873, 23.498], [0.445, 0.914, 23.87], [10.358, 9.609, 19.507], [1.143, 4.093, 14.786], [0.988, 1.029, 13.521], [7.117, 1.003, 17.197], [1.662, 10.19, 17.417], [0.568, 9.766, 11.684], [5.922, 7.552, 13.688], [7.704, 10.115, 19.599], [4.42, 0.869, 14.645], [9.735, 5.122, 11.687], [8.553, 2.942, 14.426], [5.554, 10.179, 16.091], [7.538, 7.436, 15.22], [3.449, 10.132, 19.815], [3.781, 5.822, 16.917], [2.141, 7.421, 18.277], [2.627, 8.494, 12.468], [5.603, 1.225, 18.912], [7.067, 4.585, 15.387], [9.117, 8.966, 15.061]]}, "structure_after_r2SCAN": {"cell_angstrom": [10.5, 10.5, 29.0], "elements": "O Si O O O O O O O O O O O Si Si Si O O Si Si O O O O Si Si O Si Si O Si O Si O O O O Si O Si Si O O O Si O O O O O Si O O O O O O O Si O Si O Si O O Si Si Si Si O O O O Hf O O O Hf O O O Hf O O Hf O O Hf Hf O O Hf O O O O Hf O O O O Hf Hf O Hf O Hf Hf O Hf O O O Hf O O Hf O O Hf O O O Hf Hf O Hf O O O O Hf Hf O O Hf O O O O O Hf O O Tb Ca Ca O O Tb O Tb O Tb O O O Tb O O O O Tb", "tags": "1001100011101111001100100000111001101100011111010110100111100001110011001211212221112211222111111221212222212112122211212211211122122112211122211111111111111111111", "positions_angstrom": [[7.743, 9.072, 13.028], [8.002, 7.991, 5.96], [7.133, 3.147, 7.331], [7.99, 6.564, 9.41], [3.092, 7.867, 9.691], [8.863, 3.274, 5.423], [6.727, 7.056, 5.573], [1.797, 2.548, 8.41], [1.273, 6.246, 10.529], [5.39, 3.311, 11.648], [3.65, 5.315, 10.736], [3.029, 1.208, 6.496], [8.856, 0.376, 11.33], [7.953, 0.125, 12.683], [9.684, 3.579, 11.594], [6.073, 3.715, 15.944], [7.755, 9.486, 5.298], [6.931, 1.698, 5.074], [5.083, 4.93, 11.399], [3.837, 9.747, 12.242], [6.109, 5.636, 7.706], [7.339, 0.576, 7.435], [10.401, 3.062, 10.256], [2.779, 5.827, 8.312], [5.842, 5.8, 6.119], [6.678, 1.872, 8.202], [9.803, 2.257, 7.879], [6.895, 0.259, 5.876], [4.36, 8.804, 9.385], [4.96, 9.466, 13.375], [0.704, 5.922, 12.017], [10.271, 7.116, 8.091], [10.006, 3.238, 6.56], [0.304, 7.345, 12.727], [3.218, 0.659, 12.689], [5.298, 10.439, 5.878], [6.119, 5.222, 10.202], [6.72, 2.429, 11.339], [10.113, 4.796, 7.006], [2.876, 5.554, 6.712], [8.895, 7.682, 8.75], [6.952, 2.036, 9.78], [8.077, 3.233, 11.836], [6.649, 1.111, 12.328], [10.011, 10.073, 10.532], [10.377, 2.917, 12.878], [8.03, 8.326, 7.545], [4.571, 4.228, 15.847], [1.516, 6.285, 6.127], [0.819, 9.43, 14.177], [1.172, 8.699, 12.787], [4.183, 9.732, 8.044], [8.733, 0.685, 14.004], [0.881, 2.665, 5.911], [4.234, 6.1, 5.988], [9.352, 8.802, 9.818], [5.395, 5.813, 12.674], [4.492, 9.71, 10.732], [2.72, 6.295, 9.842], [3.01, 3.944, 6.519], [10.464, 6.344, 6.667], [6.355, 4.455, 5.304], [4.367, 0.51, 7.082], [1.695, 5.124, 12.963], [0.301, 0.554, 9.516], [6.413, 6.345, 9.119], [2.219, 2.569, 6.83], [7.271, 3.165, 5.718], [0.37, 2.096, 9.061], [5.632, 7.774, 9.253], [9.401, 7.14, 5.661], [5.075, 1.674, 7.984], [7.441, 7.027, 17.838], [9.406, 10.332, 23.463], [5.779, 8.769, 18.562], [2.542, 1.813, 15.212], [5.905, 8.868, 22.07], [9.324, 5.267, 19.962], [2.406, 1.091, 21.883], [2.406, 3.616, 22.072], [7.656, 1.125, 23.839], [8.564, 5.942, 16.303], [6.402, 2.338, 15.11], [5.003, 5.251, 18.725], [7.655, 7.75, 22.36], [4.154, 6.376, 23.831], [1.014, 4.997, 19.55], [5.567, 10.27, 19.933], [2.406, 10.333, 23.465], [4.157, 9.184, 23.891], [9.404, 1.086, 21.88], [5.977, 6.774, 19.671], [7.661, 7.777, 20.312], [0.632, 2.345, 20.276], [10.078, 7.114, 19.485], [10.026, 7.44, 16.687], [9.45, 1.119, 19.732], [4.156, 1.126, 23.835], [2.406, 8.866, 22.072], [5.051, 7.398, 15.709], [5.906, 6.342, 21.878], [2.214, 3.429, 19.734], [4.156, 2.501, 22.364], [9.406, 3.611, 22.075], [5.906, 5.085, 23.46], [7.653, 3.936, 23.89], [4.154, 7.752, 22.362], [1.194, 1.56, 16.849], [7.655, 9.184, 23.886], [6.372, 8.555, 16.677], [9.797, 4.908, 15.075], [0.657, 3.933, 23.89], [7.348, 5.045, 19.963], [5.907, 10.334, 23.463], [9.407, 8.863, 22.072], [0.653, 6.374, 23.84], [8.789, 8.584, 18.805], [4.367, 7.688, 20.339], [9.409, 6.335, 21.879], [2.082, 9.37, 19.023], [2.4, 6.34, 21.881], [4.156, 3.935, 23.889], [2.176, 2.874, 17.896], [0.771, 6.322, 17.865], [0.655, 7.746, 22.365], [9.446, 5.077, 17.949], [6.057, 3.41, 19.411], [1.882, 5.429, 16.482], [0.656, 9.182, 23.891], [7.655, 6.377, 23.831], [8.269, 9.518, 16.951], [2.405, 5.084, 23.463], [7.654, 2.498, 22.365], [7.896, 2.511, 20.187], [4.166, 3.062, 20.241], [0.656, 2.498, 22.364], [5.906, 3.618, 22.069], [10.519, 2.296, 15.38], [6.609, 3.39, 17.463], [9.823, 1.486, 17.843], [5.908, 1.092, 21.883], [9.406, 5.083, 23.463], [0.654, 1.123, 23.835], [10.584, 9.757, 19.486], [1.36, 4.119, 14.813], [1.106, 1.109, 13.49], [7.292, 1.119, 17.2], [1.845, 10.271, 17.351], [0.633, 9.732, 11.639], [6.056, 7.57, 13.664], [7.919, 10.295, 19.529], [4.582, 0.985, 14.593], [9.778, 5.18, 11.721], [8.693, 3.023, 14.422], [5.733, 10.302, 16.042], [7.694, 7.512, 15.196], [3.634, 10.335, 19.736], [3.928, 5.996, 16.932], [2.309, 7.544, 18.234], [2.741, 8.518, 12.443], [5.814, 1.383, 18.919], [7.203, 4.728, 15.347], [9.266, 9.052, 15.013]]}, "notes_on_the_results": {"known_limit": "Where our DFT code holds a lanthanide's 4f shell in the core, it uses pslibrary's PAW files with an added f projector. That projector was set by agreement with VASP, so a repeat in VASP isn't wholly independent. "}, "run_times": ["melt and quench of 2 cells with the learned potential PET-MAD, 64 runs (163 atoms): 2,043 to 5,479 s each on 4 vCPUs (AMD EPYC, Intel Xeon).", "r²SCAN relaxation in our DFT code, 127 runs (163 atoms): 131 to 1,026 s each on 16 vCPUs (AMD EPYC, Intel Xeon).", "HSE06 single point in our DFT code, 4 runs (163 atoms): 568 to 912 s each on 16 vCPUs (AMD EPYC, Intel Xeon)."]}